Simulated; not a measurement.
{"formula": "InAsSe", "space_group": "Pnma", "property": "point defect", "of": {"defect": "As vacancy"}, "method": {"name": "HSE06 supercell at one k-point, with the atoms held where r²SCAN+rVV10 left them after a search in PBEsol, and corrected for its size", "program": "VASP 6.6.1, with our DFT code for the band gap and the permittivities, and pydefect 0.10.1 for the correction", "known_error": "This sort of defect wasn't checked systematically, but donors' levels deeper than 0.1 eV were 0.3 eV from measured ones on average, and anion vacancies' 0.5 eV."}, "notes": ["Charges from +3 to −1 were calculated, in a supercell of 48 atoms whose images lie 10.8 Å apart. There, at one mean-value k-point, away from Γ, VASP relaxed eleven defect structures with PBEsol, and then, with r²SCAN+rVV10, the best at each charge that the defect held. A relaxation stops, often at its first step in the second functional, once it is predicted to gain under 4 meV more in the first or 8 meV in the second, and that gain is counted. One that runs out of steps may have up to 50 meV left. The size correction (after Kumagai and Oba) uses a static permittivity taken as 11.1 to 13.9 by axis. In our DFT code's perturbation theory with r²SCAN a polar vibration is too near zero in frequency to fix the permittivity, and that vibration is taken as real and very soft.", "Only the nearest neighbours are listed, so longer bonds may be left out."], "caution": "Some of these results are doubtful; see the notes after them.", "structure": {"cell": {"a": 7.496, "b": 3.895, "c": 11.003}, "sites": [["In", "4c", 0.1605, 0.25, 0.0845], ["As", "4c", 0.0074, 0.25, 0.4242], ["Se", "4c", 0.0491, 0.25, 0.8461]], "relaxed_in": "r²SCAN+rVV10", "starting_structure": "a calculated one from the Alexandria database"}, "values": {"host_band_gap_eV": 1.25, "stable_charges": [0, -1], "transition_levels": [{"charges": "0/-1", "above_valence_band_eV": null, "below_conduction_band_eV": null}]}, "ground_state": {"method": "r²SCAN+rVV10", "program": "our DFT code", "energy_above_hull_meV_per_atom": 41, "magnetic_order": "none"}, "notes_on_the_results": {"notes": ["VASP then ran HSE06 on two of the defect's structures and on the perfect cell, with the atoms held. Those are the states that were stable in r²SCAN or might become so, and the hybrid hasn't tested any other charge. The valence-band top is the perfect cell's highest level, moved by r²SCAN's step from its k-point to the true top, and the gap of 1.2 eV is HSE06's by our DFT code.", "A carrier is widely spread in the hybrid. In so small a cell its exchange with itself and the size correction then make its level too deep, so that isn't settled. In our tests such acceptors came out 0.15 to 0.35 eV deeper than measured.", "As the Fermi level rises through the gap, the defect's charge goes from 0 to −1. (0/−1) isn't settled, and came out 0.34 eV above the valence-band top and 0.91 eV below the conduction-band bottom. No positive state was found to be stable in the gap.", "Counting from the valence-band top, the study from r²SCAN+rVV10's energies, in the same gap, has (0/−1) shallow, about 0.051 eV from the valence-band top by a hydrogen-like model.", "At a charge of 0, with one unpaired electron and 51% of the atoms' spin on two As, one In atom nearby moves 1.0 Å towards the site, and then has 3 Se at 2.78 to 2.83 Å and 2 As at 2.85 to 2.89 Å. At a charge of −1, one In atom nearby moves 1.1 Å towards the site, and then has 2 As at 2.81 Å and 3 Se at 2.81 to 2.93 Å.", "At a charge of 0 a carrier has a wide orbital, which in so small a cell gains up to 0.10 eV too much by exchange with itself, so it may be bound that much less.", "The remaining notes are on the crystal's structure and ground state.", "At its size, the gap in r²SCAN+rVV10 is typically 20 to 40% too narrow, by our tests, and can be under half the real one."]}, "run_times": {"this_property": ["Our DFT code, r²SCAN single point, 2 runs (12 atoms): 6 s (30 k-points) and 15 s (120 k-points) on 4 vCPUs (AMD EPYC).", "Our DFT code, r²SCAN single point with band energies (12 atoms, 30 k-points, bands at 67 k-points): 8 s on 16 vCPUs (AMD EPYC).", "Our DFT code, r²SCAN single point with band energies, 4 runs (12 atoms): from 7 s (30 k-points, bands at 7 k-points) to 15 s (72 k-points, bands at 4 k-points) on 4 vCPUs, summing to 40 s.", "Our DFT code, HSE06 single point with band energies (12 atoms, 48 k-points, bands at 3 k-points): 1.7 min on 16 vCPUs (AMD EPYC).", "Our DFT code, r²SCAN DFPT Γ-point phonons, permittivity and Born charges with their ground state (12 atoms, 72 k-points, 200-point k-mesh for the density and further k-points of its own for the field's response): 7 s on one H100 GPU.", "pydefect, finite-size charge corrections, 11 runs: 2 to 3 s each on 4 vCPUs, summing to 25 s.", "Its runs, timed or not, include those on the perfect crystal, and the semilocal search for the defect's structures."]}}